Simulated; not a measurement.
{"formula": "LaP3O9", "space_group": "C222_1", "property": "large polarons", "method": {"name": "r²SCAN, by Fröhlich's model and Feynman's solution of it, from the band masses, the Born charges and the vibrations at Γ", "program": "dft", "known_error": "In our tests on six simple semiconductors and halides, the electrons' coupling lay within 20% of the value that follows from measurements in five (listed by Devreese, arXiv:cond-mat/0004497) and was half of it in CuCl (whose measured phonon we took from memory), and holes, edges of d or f bands and compounds of Pb, Bi or Po weren't tested."}, "notes": ["Masses are in electron masses, at the polar phonons' energy from each band edge, and α is the Fröhlich coupling. The model leaves out short-range forces, which can trap a carrier whatever its α.", "Here k is in the reciprocal vectors of the cell that is given.", "The remaining notes are on the crystal's structure and ground state.", "The gap in r²SCAN is typically 20 to 30% too narrow, by our tests."], "caution": "The crystal's structure or ground state is in some doubt; see the notes after the results.", "structure": {"cell": {"a": 8.678, "b": 11.314, "c": 7.424}, "sites": [["La", "4a", 0.1267, 0, 0], ["P", "4a", 0.7475, 0, 0], ["P", "8c", 0.0075, 0.3262, 0.451], ["O", "4b", 0, 0.3768, 0.25], ["O", "8c", 0.0231, 0.1976, 0.0438], ["O", "8c", 0.1384, 0.3916, 0.96], ["O", "8c", 0.15, 0.3725, 0.5356], ["O", "8c", 0.1563, 0.0194, 0.6658]], "relaxed_in": "r²SCAN", "starting_structure": "a measured one from the Crystallography Open Database"}, "values": {"electron_frohlich_coupling": 16.5, "electron_polaron_binding_meV": null, "electron_polaron_mass_m_e": null, "hole_frohlich_coupling": null, "hole_polaron_binding_meV": null, "hole_polaron_mass_m_e": null, "mean_longitudinal_polar_phonon_meV": 57}, "ground_state": {"method": "r²SCAN", "program": "dft", "energy_above_hull_meV_per_atom": 0, "magnetic_order": "none"}, "notes_on_the_results": {"notes": ["ε∞ is 2.65 and ε₀ is 7.25, and 1/ε∞ − 1/ε₀, as a mean over directions, is 0.239. The longitudinal polar modes that screen most lie between 22 and 164 meV. One mean stands for them only roughly.", "Electrons, at Γ: the conductivity mass is 13, and α uses ⟨√m⟩² = 18. Summed over the polar modes, α is 16.47, and with a mean phonon of 59 meV the length √(ħ/2mω) is 1.9 Å. The polaron is bound by 1860 meV, and its mass is 75000. With the band's anisotropy, the coupling is taken to add to the polaron's mass as α = 23.80 would in a round band. By direction and band, the masses run from about 5.2 to 70 or more, so one mass stands for them only roughly. The polaron's binding and mass count as no value, since so strongly coupled a carrier may well trap itself and hop, which a large polaron's model doesn't describe.", "Holes, at the zone-boundary point k = (0, 0, 0.5): their bands are flat in some direction, so they have no mass, and the model doesn't apply.", "The remaining notes are on the crystal's structure and ground state.", "Learned potentials relaxed some other structures of this formula and put them higher, and DFT didn't calculate them, so one may still be lower."]}, "run_times": {"this_property": ["r²SCAN DFPT Γ-point phonons, permittivity and Born charges with their ground state (26 atoms, 36 k-points, 36-point k-mesh for the density and further k-points of its own for the field's response): 67 s on 16 vCPUs (AMD EPYC).", "r²SCAN single point with band energies, 2 runs (26 atoms, 36 k-points, bands at 56 k-points): 18 to 19 s each on 16 vCPUs (AMD EPYC).", "r²SCAN single point with band energies, 2 runs (26 atoms, 36 k-points, bands at 6 k-points): 21 s each on 4 vCPUs (AMD EPYC).", "Together these used 31 vCPU-minutes."]}}